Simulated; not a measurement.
{"formula": "Ag2Te", "space_group": "P2_1/c", "property": "a calculation that gave no result", "of": "the electronic and static permittivities, Born charges and optical vibrations at Γ", "method": {"name": "the dielectric response, starting from the crystal as relaxed in r²SCANh", "program": "our DFT code", "in_general": "Perturbation theory gives the electronic permittivity and, except in most magnets, the Born charges. Where it can't take the ground state's functional, another stands in. Harmonic vibrations give the ions' part. Against measurements, r²SCAN's electronic permittivity was typically 5% off (HSE06's 2%), at worst 31% high or 66% low, and the top frequency 3%. Across 120 crystals, r²SCAN's static permittivity was typically 4% off below 20, and 21% above. Our DFT code gives the electrons' response and force constants. A repeat uses VASP. Our own scripts take slopes where runs give only forces or Berry phases, impose symmetry and sum rules, find the modes, and apply Gonze and Lee's formulas."}, "notes": ["Its times may leave out other runs that it had begun."], "structure": {"cell": {"a": 8.025, "b": 4.5, "c": 9.05, "beta": 121.89}, "sites": [["Ag", "4e", 0.031, 0.1207, 0.1577], ["Ag", "4e", 0.3363, 0.6454, 0.3463], ["Te", "4e", 0.2707, 0.1505, 0.5291]], "relaxed_in": "r²SCANh", "starting_structure": "a measured one from the Crystallography Open Database"}, "notes_on_the_results": {"notes": ["The electrons, or their response, did not reach self-consistency."]}, "run_times": {"this_calculation": ["Our DFT code, r²SCANh DFPT Γ-point phonons with their ground state, stopped by an error, 2 runs (12 atoms, 12 k-points): 89 s to 1.9 min each on 16 vCPUs (AMD EPYC)."]}}